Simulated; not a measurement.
{"formula": "Na2LaReN4", "space_group": "Pmn2_1", "property": "relaxed structure and formation energy", "method": {"name": "r²SCAN", "program": "dft", "known_error": "On compounds other than oxides and halides in our tests, it missed measured formation enthalpies by 0.06 eV per atom and volumes by 1.6% on average. Its competing phases and elements may have used any of our builds. Put on one zero, their energies agreed within 0.13 meV per atom in nine of ten, but about one magnetic run in fifty ended in another state."}, "notes": ["A learned potential took the relaxation's first steps, and DFT finished it. No distortion of lower symmetry was looked for, except any that an order of spins or orbitals brings, so the crystal may be unstable against one.", "The values with spin–orbit coupling rest on a further run, with no atom moved. All the others leave it out.", "The hull is built from a list of measured and predicted phases of these elements, in the same method. Most of those were relaxed by a learned potential and then loosely by DFT, which in a few left the potential's cell as it was.", "In our tests the cohesive energies of 22 transition metals missed by 0.4 eV per atom on average, and a compound carries its elements' errors in proportion.", "A label such as N1 counts that element's sites, in the structure's order.", "The formation energy is relative to bcc Na, double hcp La, hcp Re and N₂ molecules.", "Our list of phases has no other structure of this formula, so none was compared.", "The gap in r²SCAN is typically 20 to 30% too narrow, by our tests."], "values": {"formation_energy_eV_per_atom": -0.795, "energy_above_hull_meV_per_atom": 0, "cohesive_energy_eV_per_atom": 4.89, "band_gap_eV": 2.86, "gap_is_direct": false, "least_direct_gap_eV": 2.89, "density_g_per_cm3": 5.23, "volume_Å3_per_atom": 16.95, "magnetic_order": "none", "formation_energy_with_spin_orbit_eV_per_atom": -0.787, "band_gap_with_spin_orbit_eV": 2.82, "least_direct_gap_with_spin_orbit_eV": 2.86, "dimensions_of_bonding": 3, "is_polar": true, "nearest_neighbours_Å": {"Re–N": 1.8, "La–N": 2.31, "Na–N": 2.31}, "neighbours": {"Na": "4 N (1 at 2.31, 2 at 2.39 and 1 at 2.53 Å) [NaN₄, with angles of 95 to 128°]", "La": "5 N (4 at 2.31 to 2.61 and 1 at 3.03 Å), 4 Re (1 at 3.36, 2 at 3.62 and 1 at 3.63 Å) and 6 Na (2 at 3.60, 2 at 3.66 and 2 at 3.72 Å) [distorted LaN₅ trigonal bipyramid]", "Re": "4 N (1 at 1.80, 2 at 1.82 and 1 at 1.83 Å), 4 La (1 at 3.36, 2 at 3.62 and 1 at 3.63 Å) and 6 Na (2 at 3.44, 2 at 3.59 and 2 at 3.65 Å) [ReN₄ tetrahedron, angles 104 to 114°]", "N1": "1 Re at 1.83 Å, 2 Na at 2.53 Å and 2 La at 2.61 and 3.03 Å", "N2": "1 Re at 1.80 Å, 1 La at 2.31 Å and 2 Na at 2.31 Å", "N3": "1 Re at 1.82 Å, 2 Na at 2.39 Å and 1 La at 2.41 Å"}, "shortest_distances_of_other_pairs_Å": {"Na–Na": 3.44}, "lowest_mixture_of_other_formulas": [{"formula": "La2ReN4", "space_group": "P2_1/c", "share_of_atoms": 0.438, "formation_energy_eV_per_atom": -1.192, "structure_is_by_analogy": true}, {"formula": "Na7Re2N7", "space_group": "P1", "share_of_atoms": 0.333, "formation_energy_eV_per_atom": -0.441, "structure_is_from": "our own calculations"}, {"formula": "Na5ReN4", "space_group": "Pmmn", "share_of_atoms": 0.208, "formation_energy_eV_per_atom": -0.438, "structure_is_by_analogy": true}, {"formula": "N2", "space_group": "Pa-3", "share_of_atoms": 0.021, "formation_energy_eV_per_atom": -0.016, "structure_is_from": "the Materials Project"}], "energy_above_that_mixture_meV_per_atom": -35}, "structure": {"cell": {"a": 7.184, "b": 6.731, "c": 5.608}, "sites": [["Na", "4b", 0.2424, 0.1481, 0], ["La", "2a", 0, 0.3728, 0.4927], ["Re", "2a", 0, 0.6826, 0.0234], ["N", "2a", 0, 0.4175, 0.9546], ["N", "2a", 0, 0.6923, 0.3441], ["N", "4b", 0.2122, 0.8018, 0.9183]], "relaxed_in": "r²SCAN", "before_relaxation": {"source": "a calculated one from the Alexandria database", "space_group": "Pmn2_1", "cell": {"a": 7.225, "b": 6.774, "c": 5.698}, "sites": [["Na", "4b", 0.244, 0.1496, 0], ["La", "2a", 0, 0.3715, 0.4938], ["Re", "2a", 0, 0.6798, 0.0199], ["N", "2a", 0, 0.4154, 0.9422], ["N", "2a", 0, 0.6858, 0.3399], ["N", "4b", 0.2135, 0.8011, 0.9174]]}}, "notes_on_the_results": {"notes": ["Through its 4 N, Na shares an edge with 1 La, and corners with 4 Na (Na–N–Na 87 to 106°), 3 La and 4 Re. Through its 5 N, La shares edges with 2 Na and 1 Re, and corners with 6 Na, 2 La (La–N–La 168°) and 3 Re. Through its 4 N, Re shares an edge with 1 La, and corners with 8 Na and 3 La.", "The relaxed crystal is itself among the listed phases, one from Alexandria.", "No moments survive from a start with parallel spins.", "The band gap is indirect, from a point near k = (0, 0.3, 0) to a point near k = (0.5, 0.17, 0.39). The least direct gap lies at a point near k = (0, 0.4, 0). Here k is in the reciprocal axes of the conventional cell."]}, "run_times": {"relaxation_and_ground_state": ["The learned potential PET-MAD, first guess at the structure, which DFT may not use (16 atoms): 12 s on 4 vCPUs (AMD EPYC).", "r²SCAN single point, 3 runs (16 atoms): from 13 s (24 k-points) to 33 s (160 k-points) on 4 vCPUs (Intel Xeon), summing to 78 s.", "r²SCAN relaxation (16 atoms, 36 k-points, 8 steps): 43 s on 4 vCPUs (Intel Xeon).", "r²SCAN single point with band energies (16 atoms, 36 k-points, bands at 73 k-points): 9 s on 16 vCPUs (AMD EPYC).", "r²SCAN single point with band energies (16 atoms, 36 k-points, bands at 36 k-points): 49 s on 4 vCPUs (Intel Xeon).", "r²SCAN+SOC single point with band energies (16 atoms, 24 k-points, bands at 13 k-points): 20 s on 16 vCPUs (Intel Xeon).", "Together these used 20 vCPU-minutes."]}}